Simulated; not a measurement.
{"formula": "Co3InSn2", "space_group": "P6/mmm", "property": "Mössbauer parameters", "of": {"nucleus": "119Sn"}, "method": {"name": "r²SCAN", "program": "dft", "known_error": "In our tests its isomer shifts missed 27 measured ones by 0.12 mm/s on average, and its splittings were typically a quarter off, and too large for tin(II)."}, "notes": ["The parameters are for atoms at rest. Velocities are for the γ ray of 23.87 keV. The splitting has the sign of eQVzz, for the excited level's tabulated quadrupole moment Q of −132 mb (Stone, IAEA, INDC(NDS)-0833, 2021).", "The hyperfine field rests on the calculated magnetic order, leaves out its orbital and dipolar parts, and isn't given as a value. At Sb in Pd₂MnSb it was 15% too large (Phys. Rev. C 13, OSTI 7362589).", "The isomer shift is against CaSnO₃ or SnO₂, from the density at the nucleus by a straight line that is fitted to the measured shifts of 27 sites. How well it ranks similar crystals hasn't been tested.", "Spin–orbit coupling is left out, which can move the gradients at and beside In and Sn. In our tests it moved some heavy elements' by next to nothing, and Bi's in Bi₂Se₃ by over half.", "The gradients are those of the magnetic state, whose order, uneven filling of the orbitals or slight distortion can give a site a gradient or an asymmetry that the structure's symmetry forbids.", "The remaining notes are on the crystal's structure and ground state.", "r²SCAN puts the magnetic metals Cr, Fe and Co too low in energy beside many of their compounds, so one that has been made can seem unstable, most of all where that element is among its competing phases. r²SCAN puts grey tin, the reference for Sn, about 0.1 eV per atom too far below white tin, the metal (against the real difference in Mehl et al., arXiv:2010.07168). So a metal's formation energy can be about 0.1 eV too high for each Sn atom, as our fit to measured intermetallics also finds, with a wide scatter. That changes its energy above the hull only where elemental Sn is a competing phase.", "r²SCAN can give a metal moments that are too large, or that the real one lacks, and can choose the wrong order."], "caution": "The crystal's structure or ground state is in some doubt; see the notes after the results.", "values": {"sites": {"Sn": {"isomer_shift_mm_per_s": 1.68, "quadrupole_splitting_mm_per_s": 1.72, "Vzz_1e21_V_per_m2": -20.6, "asymmetry": 0.17, "Vzz_axis": "along c", "contact_hyperfine_field_T": null}}}, "structure": {"cell": {"a": 5.305, "c": 4.227}, "sites": [["Co", "3f", 0.5, 0, 0], ["In", "1a", 0, 0, 0], ["Sn", "2d", "1/3", "2/3", 0.5]], "relaxed_in": "r²SCAN", "starting_structure": "a calculated one, made by putting other elements into a structure from the Materials Project or the Crystallography Open Database and relaxing it with the learned potential PET-OMat"}, "ground_state": {"method": "r²SCAN", "program": "dft", "energy_above_hull_meV_per_atom": 34, "magnetic_order": "antiferromagnetic"}, "notes_on_the_results": {"notes": ["At Sn the calculation gives a contact hyperfine field of zero.", "By Löwdin's projections, Sn's valence shell holds 1.41 s and 2.83 p electrons, of which the p orbital along the axis of Vzz holds 1.11 electrons, and the two across it 0.86 each on average. These counts move charge from anions to cations, so they compare only between sites with like neighbours, and to about 0.03 electron. In our tests such counts followed large changes of a gradient, but not always those of about 10%. In a few test crystals an s electron was worth about +3.6 mm/s of shift, and a p electron −0.4.", "The remaining notes are on the crystal's structure and ground state.", "In its magnetic order, a distortion strains the crystal by up to 1.4% and shifts atoms by up to 0.02 Å, which is averaged out in the structure that is given."]}, "run_times": {"this_property": ["r²SCAN single point with electric field gradients, 2 runs (12 atoms, spin-polarised): 31 s (480 k-points) and 60 s (1,008 k-points) on 16 vCPUs (AMD EPYC).", "r²SCAN single point (12 atoms, 480 k-points, spin-polarised): 38 s on 16 vCPUs (AMD EPYC).", "Together these used 34 vCPU-minutes."]}}